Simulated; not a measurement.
{"formula": "Sr3Ga2O6", "space_group": "I4/mmm", "property": "point defect", "of": {"defect": "Si on Ga's site"}, "method": {"name": "HSE06 supercell at one k-point, with the atoms held where r²SCAN left them after a search in PBEsol, and corrected for its size", "program": "VASP 6.6.1, with our DFT code for the band gap and the permittivities, and pydefect 0.10.1 for the correction", "known_error": "Twenty donors' levels were 0.13 eV from measured ones on average, but the eight deeper than 0.1 eV were 0.3 off and the worst 1.2."}, "notes": ["Charges from +1 to −1 were calculated, in a supercell of 99 atoms whose images lie 11.6 Å apart. There, at one mean-value k-point, away from Γ, VASP relaxed ten defect structures with PBEsol, and then, with r²SCAN, the best at each charge that the defect held. A relaxation stops, often at its first step in the second functional, once it is predicted to gain under 4 meV more in the first or 8 meV in the second, and that gain is counted. One that runs out of steps may have up to 50 meV left. The size correction (after Kumagai and Oba) uses a static permittivity of 11.2 to 17.3 by axis.", "Only the nearest neighbours are listed, so longer bonds may be left out.", "The remaining notes are on the crystal's structure and ground state.", "The gap in r²SCAN is typically 20 to 30% too narrow, by our tests."], "caution": "Some of these results are doubtful; see the notes after them.", "structure": {"cell": {"a": 3.851, "c": 20.169}, "sites": [["Sr", "2a", 0, 0, 0], ["Sr", "4e", 0, 0, 0.1816], ["Ga", "4e", 0, 0, 0.3962], ["O", "4e", 0, 0, 0.3037], ["O", "8g", 0, 0.5, 0.0845]], "relaxed_in": "r²SCAN", "starting_structure": "a calculated one from the Open Quantum Materials Database"}, "values": {"host_band_gap_eV": 2.85, "stable_charges": [1, 0], "transition_levels": [{"charges": "+1/0", "above_valence_band_eV": 2.83, "below_conduction_band_eV": 0.02, "kind": "shallow donor"}]}, "ground_state": {"method": "r²SCAN", "program": "our DFT code", "energy_above_hull_meV_per_atom": 16, "magnetic_order": "none"}, "notes_on_the_results": {"notes": ["VASP then ran HSE06 on two of the defect's structures and on the perfect cell, with the atoms held. Those are the states that were stable in r²SCAN or might become so, and the hybrid hasn't tested any other charge. The valence-band top is the perfect cell's highest level, moved by r²SCAN's step from its k-point to the true top, and the gap of 2.8 eV is HSE06's by our DFT code.", "As the Fermi level rises through the gap, the defect's charge goes from +1 to 0. (+1/0) is shallow: no deeper state of its electron was found, and a hydrogen-like model with a calculated band mass of 0.39 free-electron masses binds it by roughly 0.024 eV. No negative state was found to be stable in the gap.", "Counting from the valence-band top, the study from r²SCAN's energies, in the same gap, has (+1/0) shallow, about 0.024 eV from the conduction-band bottom by a hydrogen-like model.", "At a charge of +1, it has 5 O at 1.68 to 1.79 Å, where Ga had 5 O at 1.87 to 1.96 Å.", "In HSE06 some of the charge is in a band at a charge of 0, so that state is left out.", "At a charge of −1 the extra electrons spread widely from each of the search's usual starting structures that settled in PBEsol, whose conduction band lies too low. So four distorted starting structures were relaxed again at a k-point where that band lies 0.78 eV higher. None gave a settled structure with those electrons localised in the gap. A DX centre isn't ruled out.", "These further numbers aren't settled. A state at a charge of 0 isn't counted, since some of the charge is in a band. If it is counted, then by HSE06's own states, at +1 and 0, (+1/0) lies 0.08 eV inside the conduction band. The energy of so spread an electron depends on the cell. At its one k-point, the perfect crystal's lowest empty level lies 0.38 eV above the conduction-band bottom, and the electron gains up to 0.10 eV by exchange with itself.", "A shallow level's depth isn't the hybrid's own, since the model takes its mass and permittivity from the study in r²SCAN. HSE06 often makes so wide a gap too narrow, by a few tenths of an eV or, in the widest, by over 2 eV, so levels may lie further from one edge or both than is given, and one just inside the true gap may be missed."]}, "run_times": {"this_property": ["Our DFT code, r²SCAN single point (11 atoms, 72 k-points): 7 s on 4 vCPUs (AMD EPYC).", "Our DFT code, HSE06 single point with band energies (11 atoms, 72 k-points, bands at 1 k-point): 27 s on 16 vCPUs (AMD EPYC).", "Our DFT code, r²SCAN single point with band energies (11 atoms, 144 k-points, bands at 4 k-points): 6 s on 4 vCPUs (AMD EPYC).", "Our DFT code, r²SCAN DFPT Γ-point phonons, permittivity and Born charges with their ground state (11 atoms, 100 k-points, further k-points of its own for the field's response): 22 s on 16 vCPUs (AMD EPYC).", "pydefect, finite-size charge corrections, 10 runs: 2 to 4 s each on 4 vCPUs, summing to 22 s.", "Its runs, timed or not, include those on the perfect crystal, and the semilocal search for the defect's structures."]}}